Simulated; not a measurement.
{"formula": "RbReF8", "space_group": "P4/nmm", "property": "electric field gradients and quadrupole couplings", "method": {"name": "r²SCAN", "program": "dft", "known_error": "In our tests on 74 crystals, 83 quadrupole couplings of various elements lay typically 10% from the measured ones, and within 25% four times in five, though small ones can be far off."}, "notes": ["The gradients are for atoms at rest. Vzz is the tensor's principal value of largest size. A coupling is the size of eQVzz/h, for the isotope's tabulated quadrupole moment Q (Stone, IAEA, INDC(NDS)-0833, 2021). A site's number counts its element's sites in the structure's order. The gradients are calculated with harder PAW data than usual, which can change the gradients at elements other than Re by about a tenth.", "Spin–orbit coupling is left out, which can move the gradients at and beside Re. In our tests it moved some heavy elements' by next to nothing, and Bi's in Bi₂Se₃ by over half.", "The remaining notes are on the crystal's structure and ground state.", "The gap of a halide in r²SCAN is typically 25 to 35% too narrow, by our tests."], "values": {"sites": {"Rb": {"Vzz_1e21_V_per_m2": 3.26, "asymmetry": 0.0, "isotope": "87Rb", "quadrupole_coupling_size_MHz": 10.5, "highest_NQR_line_MHz": 5.26}, "Re": {"Vzz_1e21_V_per_m2": 23.6, "asymmetry": 0.0, "Vzz_axis": "along c", "isotope": "187Re", "quadrupole_coupling_size_MHz": 1107, "highest_NQR_line_MHz": 332}, "F1": {"Vzz_1e21_V_per_m2": 18.3, "asymmetry": 0.42}, "F2": {"Vzz_1e21_V_per_m2": 18.1, "asymmetry": 0.28}}}, "structure": {"origin_choice": 2, "cell": {"a": 7.526, "c": 5.023}, "sites": [["Rb", "2a", 0.75, 0.25, 0], ["Re", "2c", 0.25, 0.25, 0.391], ["F", "8i", 0.25, 0.0374, 0.5913], ["F", "8j", 0.1004, 0.1004, 0.183]], "relaxed_in": "r²SCAN", "starting_structure": "a guess, made by putting other elements into another crystal's structure, and relaxing or resizing it with learned potentials"}, "ground_state": {"method": "r²SCAN", "program": "dft", "energy_above_hull_meV_per_atom": 0, "magnetic_order": "none"}, "notes_on_the_results": {"notes": ["By Löwdin's projections, Re's d orbitals hold 4.01 electrons, and dxy + dx²−y² − (dxz + dyz)/2 − dz² is +0.03, with z along the axis of Vzz. These counts move charge from anions to cations, so they compare only between sites with like neighbours, and to about 0.03 electron. A positive imbalance makes Vzz more positive, but uneven p orbitals, which aren't counted, often outweigh it."]}, "run_times": {"this_property": ["r²SCAN single point with electric field gradients (20 atoms, 128 k-points, 800 eV cutoff): 55 s on 4 vCPUs (Intel Xeon).", "r²SCAN single point (20 atoms, 128 k-points): 31 s on 4 vCPUs (Intel Xeon).", "Together these used 5.7 vCPU-minutes."]}}